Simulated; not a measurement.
{"formula": "Cs2SnIBrCl2", "space_group": "I4mm", "property": "orbital make-up of the electronic states", "method": {"name": "r²SCAN+rVV10, with Löwdin's projections of the states", "program": "our DFT code", "known_error": "In our tests on 61 crystals, our DFT code and VASP agreed within 0.05 eV on a centre and 1 point on a share nine times in ten, but another choice of orbitals often changes a share by 10 to 60% of itself, and typically moves a centre by 0.1 eV, or by 0.3 for an early metal's d and 0.7 for a metal's p."}, "notes": ["Our DFT code projects the states on free atoms' orbitals, made orthogonal by Löwdin's method, and our own script averages over energy, so counts and shares are approximate.", "A shell's centre is the mean energy of the middle 80% of its filled states, over all its element's atoms, and its marks are the means around their 10% and 90% points. Its count includes its share of the bonds, so a formally empty shell has one too.", "Energies are from the valence-band top, and states are counted down to −17 eV. A shell may have gaps between its marks, so its centre is a mean and needn't be a level. Weight in a distant band can pull a mark far out, and the centre too.", "The shares of the highest filled and the lowest empty state are means over any states that are degenerate with them. Those within 0.3 eV can differ, since a flatter band nearby can outweigh that state.", "The rest of the states lies in shells that aren't named, such as most elements' outer s, or in no orbital, as between the atoms. Most metals' empty p shells aren't projected on, so their neighbours' counts and shares take in part of that weight.", "The empty d shell of Cs isn't projected on, so the other atoms' shares take in part of that weight.", "These states are calculated without spin–orbit coupling, which would split Br 4p, Cs 5p, I 5p and Sn 5p.", "The remaining notes are on the crystal's structure and ground state.", "The gap of a halide in r²SCAN+rVV10 is typically 25 to 35% too narrow, by our tests.", "With spin–orbit coupling a gap in r²SCAN+rVV10 is usually too narrow, so it needn't be nearer the real one than the gap without."], "values": {"filled_shells": {"Cs 5p": {"electrons_per_atom": 6.0, "centre_eV": -8.6, "lower_mark_eV": -8.7, "upper_mark_eV": -8.5}, "Sn 5s": {"electrons_per_atom": 1.9, "centre_eV": -5.67, "lower_mark_eV": -9.2, "upper_mark_eV": -0.9}, "Sn 5p": {"electrons_per_atom": 1.5, "centre_eV": null, "lower_mark_eV": null, "upper_mark_eV": -2.5}, "I 5p": {"electrons_per_atom": 5.6, "centre_eV": -2.17, "lower_mark_eV": -3.2, "upper_mark_eV": -1.6}, "Br 4p": {"electrons_per_atom": 5.6, "centre_eV": -2.73, "lower_mark_eV": -3.8, "upper_mark_eV": -2.1}, "Cl 3p": {"electrons_per_atom": 5.6, "centre_eV": -3.92, "lower_mark_eV": -5.9, "upper_mark_eV": -2.9}}, "shares_within_0.3_eV_of_the_valence_band_top_percent": {"Sn 5s": 37, "Cl 3p": 33, "I 5p": 11, "Br 4p": 10, "Sn 5p": 5, "the rest": 3}, "shares_within_0.3_eV_of_the_conduction_band_bottom_percent": {"Sn 5p": 79, "Cl 3p": 2, "Br 4p": 2, "I 5p": 1, "Sn 5s": 1, "the rest": 15}, "shares_of_the_highest_filled_state_percent": {"Sn 5s": 40, "Cl 3p": 38, "I 5p": 10, "Br 4p": 9, "the rest": 2}, "shares_of_the_lowest_empty_state_percent": {"Sn 5p": 80, "Br 4p": 1, "I 5p": 1, "the rest": 17}}, "structure": {"cell": {"a": 5.534, "c": 18.399}, "sites": [["Cs", "2a", 0, 0, 0], ["Cs", "2a", 0, 0, 0.2648], ["Sn", "2a", 0, 0, 0.6239], ["I", "2a", 0, 0, 0.7986], ["Br", "2a", 0, 0, 0.4664], ["Cl", "4b", 0, 0.5, 0.1272]], "relaxed_in": "r²SCAN+rVV10", "starting_structure": "a calculated one from the Open Quantum Materials Database"}, "ground_state": {"method": "r²SCAN+rVV10", "program": "our DFT code", "energy_above_hull_meV_per_atom": 7, "magnetic_order": "none"}, "notes_on_the_results": {"notes": ["Part of Sn 5p lies far down, among the s bands, which pull its lower mark down to −15.8 eV, and can pull its centre too, which comes out at −5.91 eV, so neither is given as a value.", "The highest energy at which Cs 5p holds most of the states is −8.48 eV, and the next band begins 0.05 eV above that."]}, "run_times": {"this_property": ["Our DFT code, r²SCAN+rVV10 single point with density of states (7 atoms, 5×5×5 k-mesh, 11×11×11 k-mesh for the density of states): 28 s on 16 vCPUs (Intel Xeon)."]}}